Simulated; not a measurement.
{"formula": "CaSc2Pd3", "space_group": "P4/mmm", "property": "plasma frequency and Fermi velocity", "method": {"name": "r²SCAN", "program": "The DFT code and BoltzTraP2 26.3.1", "known_error": "In our tests on 28 metals, its plasma frequencies missed the measured ones by 13% in the median and were mostly too high, most of all in the magnets Fe and FeSn, at 1.7 and 2.6 times the measured."}, "notes": ["BoltzTraP2 interpolated the bands from 180 irreducible k-points. The sums over the Fermi surface are at 300 K, without spin–orbit coupling. The plasma frequency is Drude's, unscreened. All electrons are taken to have one mean free path λ, which isn't calculated. Correlations that make electrons heavier are left out."], "structure": {"cell": {"a": 3.337, "c": 10.323}, "sites": [["Ca", "1a", 0, 0, 0], ["Sc", "2g", 0, 0, 0.3407], ["Pd", "1d", 0.5, 0.5, 0.5], ["Pd", "2h", 0.5, 0.5, 0.2009]], "relaxed_in": "r²SCAN", "starting_structure": "a calculated one from the Alexandria database"}, "values": {"plasma_frequency_eV": 5.58, "rms_fermi_velocity_1e5_m_per_s": 6.38, "resistivity_times_mean_free_path_1e-16_ohm_m2": 10.7, "lowest_plasma_frequency_eV": 5.35, "highest_plasma_frequency_eV": 5.7, "resistivity_times_mean_free_path_along_best_axis_1e-16_ohm_m2": 10.5, "resistivity_times_mean_free_path_along_worst_axis_1e-16_ohm_m2": 11.3}, "ground_state": {"method": "r²SCAN", "program": "dft", "energy_above_hull_meV_per_atom": 0, "magnetic_order": "none"}, "notes_on_the_results": {"notes": ["The plasma frequency is 5.70 eV in the ab plane and 5.35 along c, with a root mean square of 5.58. On their own k-mesh, these sums have 0.56 states per eV and atom at the Fermi level.", "The resistivity times λ is 10.5 × 10⁻¹⁶ Ω m² in the ab plane and 11.3 along c, with a harmonic mean of 10.7."]}, "run_times": {"this_property": ["r²SCAN single point with band energies, 2 runs (6 atoms, 392 k-points): 13 s (bands at 72 k-points) and 17 s (bands at 180 k-points) on 4 vCPUs (AMD EPYC).", "r²SCAN single point with band energies (6 atoms, 392 k-points, bands at 320 k-points): 10 s on 16 vCPUs (AMD EPYC).", "BoltzTraP2, band interpolation and Boltzmann transport, 2 runs (6 atoms): 9 s (4 bands, 72 irreducible k-points) and 11 s (5 bands, 180 irreducible k-points) on 4 vCPUs (AMD EPYC).", "Together these used 6.0 vCPU-minutes."]}}